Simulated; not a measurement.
{"formula": "La6Au5Sn", "space_group": "Cmmm", "property": "relaxed structure and formation energy", "method": {"name": "r²SCAN", "program": "our DFT code", "known_error": "On alloys and other crystals with few anions or none in our tests, it missed measured formation enthalpies by 0.05 eV per atom and volumes by 1.5% on average. Its competing phases and elements may have used any of our builds. Put on one zero, their energies agreed within 0.13 meV per atom in nine of ten, but about one magnetic run in fifty ended in another state."}, "notes": ["A learned potential took the relaxation's first steps, and DFT finished it. No distortion of lower symmetry was looked for, except any that an order of spins or orbitals brings, so the crystal may be unstable against one.", "The values with spin–orbit coupling rest on a further run, with no atom moved. All the others leave it out. In our tests on six compounds, our DFT code and VASP differed by 0.01 eV per atom on average in the coupling's effect on the formation energy.", "The hull is built from a list of measured and predicted phases of these elements, in the same method. Most of those were relaxed by a learned potential and then loosely by DFT, which in a few left the potential's cell as it was.", "In our tests the cohesive energies of 22 transition metals missed by 0.4 eV per atom on average, and a compound carries its elements' errors in proportion.", "The states at the Fermi level are averaged over about 0.1 eV.", "A label such as La1 counts that element's sites, in the structure's order.", "The formation energy is relative to double hcp La, fcc Au and grey Sn.", "Our list of phases has no other structure of this formula, so none was compared.", "r²SCAN puts grey tin, the reference for Sn, about 0.1 eV per atom too far below white tin, the metal (against the real difference in Mehl et al., arXiv:2010.07168). So a metal's formation energy can be about 0.1 eV too high for each Sn atom, as our fit to measured intermetallics also finds, with a wide scatter. That changes its energy above the hull only where elemental Sn is a competing phase."], "values": {"formation_energy_eV_per_atom": -0.831, "energy_above_hull_meV_per_atom": 76, "cohesive_energy_eV_per_atom": 4.49, "band_gap_eV": 0.0, "states_at_fermi_level_per_eV_per_atom": 0.69, "unenhanced_sommerfeld_coefficient_mJ_per_K2_per_mol_of_atoms": 1.62, "density_g_per_cm3": 9.75, "volume_Å3_per_atom": 27.5, "magnetic_order": "none", "formation_energy_with_spin_orbit_eV_per_atom": -0.845, "band_gap_with_spin_orbit_eV": 0.0, "states_at_fermi_level_with_spin_orbit_per_eV_per_atom": 0.68, "dimensions_of_bonding": 3, "is_polar": false, "nearest_neighbours_Å": {"La–Au": 3.24, "La–Sn": 3.33}, "neighbours": {"La1": "6 Au (2 at 3.24 and 4 at 3.26 Å), 2 Sn at 3.33 Å and 6 La (1 at 3.66, 4 at 3.84 and 1 at 4.00 Å)", "La2": "7 Au at 3.24 to 3.36 Å, 1 Sn at 3.37 Å and 6 La (2 at 3.68, 1 at 3.82 and 3 at 3.84 Å)", "Au1": "8 La (4 at 3.24 and 4 at 3.36 Å)", "Au2": "8 La (2 at 3.24, 2 at 3.26 and 4 at 3.28 Å) [cube]", "Au3": "8 La (2 at 3.26, 4 at 3.29 and 2 at 3.34 Å)", "Sn": "8 La (4 at 3.33 and 4 at 3.37 Å)"}, "shortest_distances_of_other_pairs_Å": {"Au–Sn": 3.7, "Au–Au": 3.78}, "lowest_mixture_of_other_formulas": [{"formula": "LaAu", "space_group": "Cmcm", "share_of_atoms": 0.792, "formation_energy_eV_per_atom": -0.9, "structure_is_from": "the Materials Project"}, {"formula": "La4Sn3", "space_group": "I-43d", "share_of_atoms": 0.146, "formation_energy_eV_per_atom": -0.931, "structure_is_by_analogy": true}, {"formula": "LaAuSn", "space_group": "P6_3mc", "share_of_atoms": 0.062, "formation_energy_eV_per_atom": -0.956, "structure_is_from": "the Materials Project"}], "energy_above_that_mixture_meV_per_atom": 76}, "structure": {"cell": {"a": 5.336, "b": 16.141, "c": 7.662}, "sites": [["La", "4k", 0, 0, 0.239], ["La", "8n", 0, 0.3287, 0.2495], ["Au", "2b", 0.5, 0, 0], ["Au", "4i", 0, 0.167, 0], ["Au", "4j", 0, 0.1591, 0.5], ["Sn", "2c", 0.5, 0, 0.5]], "relaxed_in": "r²SCAN", "before_relaxation": {"source": "a calculated one from the Alexandria database", "space_group": "Cmmm", "cell": {"a": 5.335, "b": 16.133, "c": 7.704}, "sites": [["La", "4k", 0, 0, 0.2386], ["La", "8n", 0, 0.3288, 0.2492], ["Au", "2b", 0.5, 0, 0], ["Au", "4i", 0, 0.1668, 0], ["Au", "4j", 0, 0.1583, 0.5], ["Sn", "2c", 0.5, 0, 0.5]]}}, "notes_on_the_results": {"notes": ["No lower state came from starting with parallel or opposed spins."]}, "run_times": {"relaxation_and_ground_state": ["The learned potential PET-MAD, first guess at the structure, which DFT may not use (12 atoms): 14 s on 4 vCPUs (AMD EPYC).", "Our DFT code, r²SCAN single point, 2 runs (12 atoms): 14 s (120 k-points, light settings) and 24 s (24 k-points, spin-polarised) on 4 vCPUs (AMD EPYC).", "Our DFT code, r²SCAN single point, 10 runs: from 10 s to 24 s (both of those: 12 atoms, 120 k-points, spin-polarised, light settings) on 16 vCPUs (AMD EPYC), summing to 2.8 min.", "Our DFT code, r²SCAN relaxation (12 atoms, 144 k-points, 6 steps): 21 s on 16 vCPUs (AMD EPYC).", "Our DFT code, r²SCAN single point with band energies (12 atoms, 144 k-points, bands at 116 k-points): 25 s on 16 vCPUs (AMD EPYC).", "Our DFT code, r²SCAN single point with density of states (12 atoms, 72 k-points, 576-point k-mesh for the density of states): 11 s on 16 vCPUs (AMD EPYC).", "Our DFT code, r²SCAN+SOC single point with density of states (12 atoms, 72 k-points, 576-point k-mesh for the density of states): 73 s on 16 vCPUs (AMD EPYC).", "Together these used 83 vCPU-minutes."]}}